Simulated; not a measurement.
{"material": "amorphous SiO₂/largely crystalline HfO₂ with an oxide layer of 50% B and 50% Zr", "family": "dipole layers between amorphous silica and largely crystalline hafnia", "design": {"dopant": "B", "codopant": "Zr", "share": 50}, "added_cations_1e14_per_cm2": {"B": 3.63, "Zr": 3.63}, "method": "Learned potentials made this structure. NEP89 quenched the two films, and PET-MAD relaxed them, and then, with every mass set to 25 u, melted the middle of the stack at 5000 K, held it at 3200 K for 4.5 ps, cooled it to 1400 K in 9 ps and then to 100 K, and relaxed it. r²SCAN at 500 eV (PAW, Γ point, dipole correction) then relaxed it for up to 12 steps, towards 0.12 eV/Å. Atoms tagged 0 stayed where the potentials put them, and those tagged 2 moved as one body. The undoped stacks' and crystalline oxides' values were calculated beforehand in the DFT code, with the same PAW files. A threshold shift is the vacuum step of a blank, which is the same stack with a layer of HfO₂, less this stack's.", "check_against_measurements": "This method missed its check: for six elements, differences between mean shifts were 0.32 V off, where 0.25 was allowed and predicting no change gives 0.44. That supports a large change's direction, and not its size. The other quantities are unchecked. No measured shift was compared for B. No measured shift was compared for Zr.", "limits": "There is no silicon channel, gate metal or fixed charge, and the layer was put at the interface by hand. The potentials have no explicit long-range electrostatics. PET-MAD's energies favour large dipoles more than r²SCAN's do, so it probably exaggerates differences between layers. The slab's free faces can set its gap. The melt's height is fixed by an assumed volume for each oxide, which the added thickness mostly repeats.", "note": "This is one small glass. Its step scatters from glass to glass by 0.6 to 1.2 V, depending on the layer, so only the mean of many is a prediction. A state's shares are as the DFT code divides it among the atoms, and another division would give other shares.", "zero_of_the_shifts": "The blank only adds HfO₂ to HfO₂, which should shift nothing, yet its vacuum step lies 0.26 ± 0.05 V from that of the stack with no layer, for an unknown cause. So the zero of these shifts is unsure by about that much, and those from the blank were mostly more negative than the measured ones. This layer's mean shift is negative from the blank and positive from the stack with no layer, so the calculation doesn't show which way it moves a threshold.", "threshold_shift_of_all_cells_V": {"mean": -0.126, "standard_error": 0.064, "cells": 127, "mean_from_the_stack_with_no_layer": 0.138}, "r2SCAN": {"vacuum_step_hafnia_less_silica_eV": -1.222, "slab_gap_eV": 3.923, "highest_filled_state_shares": {"O": 0.96, "Si": 0.0, "Hf": 0.04, "Zr": 0.0, "B": 0.0}, "lowest_empty_state_shares": {"O": 0.4, "Si": 0.0, "Hf": 0.53, "Zr": 0.07, "B": 0.0}, "threshold_shift_V": -0.618, "largest_force_left_eV_per_angstrom": 0.086, "dopants": {"B": {"effective_coordination_number": 2.94, "oxygen_bond_angstrom": 1.365, "share_of_its_oxygens_on_Si": 0.36, "share_of_its_oxygens_on_Hf": 0.55}, "Zr": {"effective_coordination_number": 5.3, "oxygen_bond_angstrom": 2.071, "share_of_its_oxygens_on_Si": 0.25, "share_of_its_oxygens_on_Hf": 0.75}}, "Si_O_Si_bridges": 42, "oxygens_on_one_Si": 12, "O_O_bonds": 0}, "structure_from_the_learned_potentials": {"cell_angstrom": [10.5, 10.5, 29.0], "elements": "O Si O Si O O Si Si O Si O Si O O O O Si O O O O Si Si O O O Si O O O O O Si O O O O Si O O O O Si O O Si Si Si O O O Si O O Si O O O O O O Si Si O O O O O Si Si Si Si O Hf O O Hf O O O Hf Hf O O O Hf O Hf O Hf O O Hf O O O O Hf O O O O O Hf Hf O O Hf Hf O O Hf Hf O Hf O O Hf O O O O O O O O Hf O Hf O Hf O O O O O O Hf O O O Hf Hf Hf O O O O O Zr B O B O Zr B O Zr O O O O Zr O B O", "tags": "0011100001111100010101111001100101010111011010111111001101100000000000111122222221121211112122221211111121212222222221211112222111221212111121111111111111111111111111", "positions_angstrom": [[10.264, 2.8, 5.419], [2.263, 7.018, 6.963], [3.936, 5.132, 12.737], [5.717, 2.379, 14.688], [3.606, 7.639, 11.279], [3.798, 2.827, 8.208], [10.419, 5.594, 7.459], [8.931, 3.667, 5.927], [3.517, 6.931, 5.96], [5.412, 5.146, 13.401], [6.435, 2.793, 9.552], [4.789, 2.704, 9.533], [8.018, 4.48, 11.244], [5.067, 8.815, 13.479], [2.628, 7.058, 8.544], [5.298, 7.05, 7.784], [6.586, 6.3, 8.376], [5.249, 7.482, 17.411], [7.691, 7.498, 8.441], [8.568, 6.889, 10.745], [1.378, 5.684, 6.78], [5.326, 9.892, 14.683], [4.179, 8.936, 12.086], [9.052, 2.35, 9.815], [6.74, 9.74, 15.449], [4.754, 1.205, 6.267], [3.985, 2.627, 6.604], [7.184, 0.401, 10.188], [0.526, 0.329, 10.802], [5.816, 10.239, 8.237], [1.142, 0.468, 6.049], [2.926, 9.836, 12.631], [9.658, 3.0, 8.489], [5.187, 9.442, 10.923], [2.437, 2.69, 6.055], [2.328, 3.185, 11.85], [10.167, 6.987, 8.235], [7.322, 5.892, 11.127], [4.345, 3.898, 10.495], [4.55, 2.748, 15.781], [7.506, 3.908, 5.141], [1.271, 8.197, 10.457], [5.66, 0.019, 9.838], [3.308, 9.922, 7.359], [4.186, 9.811, 15.915], [5.055, 7.336, 6.197], [0.488, 9.498, 9.877], [9.026, 7.562, 9.316], [6.282, 5.873, 9.889], [5.894, 3.578, 13.594], [9.451, 9.058, 9.69], [3.205, 4.509, 11.437], [1.452, 8.335, 6.455], [1.031, 9.946, 8.455], [2.486, 7.143, 10.186], [4.542, 1.192, 10.059], [5.306, 8.948, 5.973], [2.307, 5.596, 10.646], [6.447, 6.047, 12.496], [5.923, 6.235, 5.331], [10.247, 4.506, 8.641], [1.723, 9.815, 7.034], [6.281, 4.722, 5.902], [6.855, 5.044, 7.392], [4.933, 3.802, 5.974], [8.547, 2.899, 7.31], [9.44, 5.187, 6.237], [0.447, 2.175, 7.904], [0.943, 2.064, 6.334], [4.836, 10.209, 6.931], [1.864, 10.079, 13.859], [7.578, 1.946, 10.415], [9.398, 1.08, 15.897], [9.005, 3.509, 12.556], [0.667, 6.365, 23.795], [0.662, 8.807, 23.857], [9.416, 2.419, 23.434], [2.412, 6.414, 21.837], [4.162, 6.364, 23.794], [2.413, 1.167, 21.853], [2.412, 7.66, 23.426], [9.661, 5.954, 16.013], [7.174, 2.11, 15.368], [9.413, 9.139, 22.044], [5.369, 5.786, 14.875], [5.915, 2.419, 23.434], [4.319, 2.567, 19.841], [5.861, 1.093, 19.637], [2.216, 0.878, 14.756], [2.246, 6.627, 19.747], [5.91, 6.418, 21.836], [9.912, 5.777, 18.033], [0.666, 5.002, 22.318], [2.413, 3.885, 22.037], [7.664, 8.807, 23.859], [0.664, 3.564, 23.853], [2.776, 8.257, 18.666], [9.413, 7.663, 23.427], [7.912, 5.137, 20.053], [2.327, 5.348, 18.156], [5.769, 4.649, 17.971], [0.266, 4.058, 16.344], [4.151, 10.372, 20.177], [9.321, 6.601, 19.774], [4.164, 10.254, 22.335], [0.712, 0.018, 20.147], [9.416, 6.415, 21.84], [7.746, 0.403, 16.695], [7.665, 10.255, 22.337], [5.915, 3.89, 22.04], [7.665, 1.122, 23.812], [2.414, 2.417, 23.435], [0.664, 10.254, 22.336], [9.417, 3.885, 22.035], [7.667, 5.001, 22.316], [0.667, 1.12, 23.811], [4.162, 8.805, 23.855], [9.501, 1.391, 19.749], [4.165, 1.119, 23.81], [2.495, 2.77, 17.893], [9.355, 2.899, 18.207], [7.945, 4.538, 16.765], [0.787, 2.485, 19.753], [5.915, 9.143, 22.047], [7.667, 3.564, 23.849], [5.914, 1.171, 21.853], [5.913, 7.661, 23.426], [0.48, 6.773, 14.787], [4.383, 9.168, 17.902], [6.871, 1.778, 17.908], [4.163, 5.001, 22.318], [2.413, 9.14, 22.044], [8.04, 8.069, 19.324], [9.414, 1.166, 21.854], [0.224, 4.288, 11.914], [7.662, 6.367, 23.79], [0.474, 7.819, 19.692], [0.704, 4.042, 18.354], [0.64, 5.251, 20.167], [3.908, 5.395, 20.159], [4.163, 3.562, 23.851], [9.078, 3.007, 15.946], [2.542, 1.265, 19.604], [7.503, 3.748, 18.675], [1.718, 8.804, 14.832], [0.431, 10.312, 13.116], [9.319, 10.453, 18.235], [5.222, 0.925, 14.091], [7.812, 2.017, 12.013], [6.373, 6.156, 16.496], [7.425, 9.253, 19.34], [7.635, 2.355, 20.145], [0.84, 7.924, 15.389], [1.996, 0.199, 17.85], [3.221, 1.36, 16.397], [0.995, 3.212, 12.003], [9.036, 4.288, 14.383], [0.601, 9.325, 18.33], [0.292, 8.143, 16.658], [4.442, 0.81, 17.97], [8.038, 7.038, 15.966], [6.426, 9.684, 18.453], [3.985, 4.161, 18.631], [7.654, 10.3, 20.234], [0.393, 0.689, 12.087], [0.252, 2.056, 12.399]]}, "structure_after_r2SCAN": {"cell_angstrom": [10.5, 10.5, 29.0], "elements": "O Si O Si O O Si Si O Si O Si O O O O Si O O O O Si Si O O O Si O O O O O Si O O O O Si O O O O Si O O Si Si Si O O O Si O O Si O O O O O O Si Si O O O O O Si Si Si Si O Hf O O Hf O O O Hf Hf O O O Hf O Hf O Hf O O Hf O O O O Hf O O O O O Hf Hf O O Hf Hf O O Hf Hf O Hf O O Hf O O O O O O O O Hf O Hf O Hf O O O O O O Hf O O O Hf Hf Hf O O O O O Zr B O B O Zr B O Zr O O O O Zr O B O", "tags": "0011100001111100010101111001100101010111011010111111001101100000000000111122222221121211112122221211111121212222222221211112222111221212111121111111111111111111111111", "positions_angstrom": [[10.264, 2.8, 5.419], [2.263, 7.018, 6.963], [4.054, 5.116, 12.774], [5.924, 2.21, 14.756], [3.704, 7.558, 11.175], [3.798, 2.827, 8.208], [10.419, 5.594, 7.459], [8.931, 3.667, 5.927], [3.517, 6.931, 5.96], [5.529, 4.965, 13.429], [6.441, 2.786, 9.516], [4.793, 2.696, 9.529], [8.138, 4.438, 11.067], [5.234, 8.664, 13.285], [2.628, 7.058, 8.544], [5.298, 7.05, 7.784], [6.586, 6.3, 8.376], [5.657, 7.04, 17.458], [7.691, 7.498, 8.441], [8.572, 6.889, 10.749], [1.378, 5.684, 6.78], [5.536, 9.545, 14.608], [4.295, 8.841, 11.955], [9.075, 2.32, 9.811], [7.021, 9.394, 15.175], [4.754, 1.205, 6.267], [3.985, 2.627, 6.604], [7.226, 0.395, 10.138], [0.583, 0.321, 10.783], [5.816, 10.239, 8.237], [1.142, 0.468, 6.049], [3.09, 9.797, 12.476], [9.658, 3.0, 8.489], [5.284, 9.364, 10.808], [2.437, 2.69, 6.055], [2.452, 3.172, 12.008], [10.167, 6.987, 8.235], [7.377, 5.822, 11.092], [4.364, 3.883, 10.5], [4.869, 2.611, 15.966], [7.506, 3.908, 5.141], [1.317, 8.181, 10.473], [5.7, 0.023, 9.812], [3.308, 9.922, 7.359], [4.428, 9.212, 15.776], [5.055, 7.336, 6.197], [0.521, 9.473, 9.88], [9.029, 7.558, 9.318], [6.293, 5.865, 9.893], [5.867, 3.351, 13.586], [9.482, 9.04, 9.716], [3.272, 4.502, 11.496], [1.452, 8.335, 6.455], [1.031, 9.946, 8.455], [2.502, 7.095, 10.178], [4.579, 1.185, 10.085], [5.306, 8.948, 5.973], [2.342, 5.563, 10.696], [6.588, 5.826, 12.516], [5.923, 6.235, 5.331], [10.247, 4.506, 8.641], [1.723, 9.815, 7.034], [6.281, 4.722, 5.902], [6.855, 5.044, 7.392], [4.933, 3.802, 5.974], [8.547, 2.899, 7.31], [9.44, 5.187, 6.237], [0.447, 2.175, 7.904], [0.943, 2.064, 6.334], [4.836, 10.209, 6.931], [2.016, 9.833, 13.715], [7.58, 1.939, 10.373], [9.671, 0.664, 15.586], [9.115, 3.424, 12.363], [1.108, 5.768, 23.516], [1.102, 8.21, 23.578], [9.857, 1.822, 23.155], [2.853, 5.817, 21.557], [4.603, 5.767, 23.514], [2.854, 0.57, 21.573], [2.853, 7.063, 23.146], [10.025, 5.537, 15.788], [7.446, 1.869, 15.144], [9.854, 8.542, 21.764], [5.628, 5.557, 14.917], [6.356, 1.822, 23.155], [4.737, 1.997, 19.534], [6.315, 0.585, 19.356], [2.389, 0.492, 14.765], [2.693, 5.999, 19.469], [6.351, 5.821, 21.557], [10.395, 5.303, 17.79], [1.107, 4.405, 22.039], [2.854, 3.288, 21.758], [8.105, 8.21, 23.579], [1.105, 2.967, 23.574], [3.124, 7.682, 18.437], [9.854, 7.066, 23.148], [8.381, 4.609, 19.83], [2.758, 4.778, 17.836], [6.236, 4.214, 17.866], [0.624, 3.595, 16.06], [4.614, 9.788, 19.832], [9.769, 6.082, 19.522], [4.604, 9.656, 22.055], [1.144, -0.526, 19.88], [9.857, 5.818, 21.56], [8.147, -0.119, 16.479], [8.106, 9.658, 22.058], [6.356, 3.292, 21.76], [8.106, 0.525, 23.532], [2.855, 1.82, 23.156], [1.104, 9.657, 22.056], [9.858, 3.288, 21.756], [8.108, 4.404, 22.037], [1.108, 0.523, 23.532], [4.603, 8.208, 23.576], [9.89, 0.833, 19.464], [4.606, 0.522, 23.531], [2.84, 2.178, 17.689], [9.771, 2.397, 17.938], [8.36, 4.148, 16.613], [1.156, 1.948, 19.519], [6.356, 8.546, 21.768], [8.108, 2.967, 23.57], [6.355, 0.574, 21.573], [6.354, 7.064, 23.146], [0.755, 6.349, 14.45], [4.723, 8.731, 17.804], [7.388, 1.298, 17.659], [4.604, 4.404, 22.039], [2.854, 8.543, 21.765], [8.472, 7.525, 19.038], [9.856, 0.569, 21.574], [0.311, 4.095, 11.588], [8.103, 5.77, 23.51], [0.906, 7.277, 19.48], [1.105, 3.508, 18.056], [1.082, 4.679, 19.889], [4.301, 4.747, 19.853], [4.604, 2.965, 23.572], [9.398, 2.597, 15.696], [2.887, 0.787, 19.41], [7.936, 3.257, 18.467], [1.952, 8.394, 14.413], [0.572, 10.168, 13.049], [9.8, 9.924, 17.939], [5.226, 0.701, 14.414], [7.797, 2.002, 11.973], [6.777, 5.79, 16.483], [7.895, 8.728, 19.04], [8.055, 1.829, 19.92], [1.17, 7.484, 15.05], [2.607, -0.394, 17.704], [3.696, 0.862, 16.204], [1.113, 3.108, 11.965], [9.3, 4.048, 14.223], [1.129, 8.737, 18.112], [0.763, 7.669, 16.379], [5.067, 0.316, 17.607], [8.434, 6.677, 15.903], [6.934, 9.204, 18.152], [4.408, 3.569, 18.233], [8.138, 9.753, 19.96], [0.506, 0.613, 12.089], [0.39, 1.964, 12.467]]}, "run_times": ["melt and quench of 2 cells with the learned potential PET-MAD, 64 runs (166 atoms): 2,030 to 6,661 s each on 4 vCPUs (AMD EPYC, Intel Xeon).", "r²SCAN relaxation, 127 runs (166 atoms): 93 to 760 s each on 16 vCPUs (AMD EPYC, Intel Xeon).", "HSE06 single point, 4 runs (166 atoms): 392 to 608 s each on 16 vCPUs (AMD EPYC)."]}